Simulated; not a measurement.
{"material": "amorphous Cu₃₁Zr₂₇Zn₂₆Si₁₆", "nominal_atomic_percent": {"Cu": 31.0, "Si": 16.0, "Zn": 26.0, "Zr": 27.0}, "how_its_cells_were_made": "The learned potential PET-MAD-S 1.6 cooled 6 melts of about 100 atoms (starting temperature 1900 to 2200 K) at 21 to 24 K/ps, with its pressure corrected to DFT's, to 45% of their starting temperature, and then to 300 K in a few ps. VASP, in r²SCAN at one k-point, without spin, then relaxed each glass's atoms and volume at 0 K. So fast a quench leaves more disorder than a real glass has, and the composition may really crystallise or unmix.", "cell": "Number 2 of 6. One cell's values scatter about the glass's.", "atoms_in_the_cell": {"Cu": 32, "Si": 16, "Zn": 27, "Zr": 28}, "structure": {"method": "A learned potential's quench, relaxed in r²SCAN by VASP.", "cubic_cell_side_angstrom": 11.737, "positions_angstrom": {"Cu": [[2.52, 11.64, 1.3], [9.45, 2.8, 1.43], [5.89, 3.27, 2.87], [7.02, 3.65, 0.54], [2.03, 9.22, 2.89], [1.0, 8.57, 7.2], [6.28, 3.36, 9.8], [11.26, 5.7, 10.71], [5.54, 1.0, 8.79], [2.26, 7.39, 4.91], [4.87, 7.63, 5.87], [9.36, 0.14, 1.29], [1.48, 6.99, 11.44], [3.5, 7.55, 1.46], [4.28, 4.64, 10.36], [4.4, 9.78, 1.34], [10.36, 4.66, 5.58], [9.43, 2.31, 8.21], [2.96, 0.58, 8.37], [7.3, 7.64, 6.52], [9.16, 11.38, 8.99], [1.16, 6.31, 6.84], [6.02, 10.16, 3.07], [5.9, 1.5, 11.3], [7.03, 10.88, 0.85], [11.53, 4.18, 1.0], [5.2, 5.4, 0.91], [7.26, 11.29, 5.26], [1.18, 11.06, 10.82], [1.13, 6.95, 9.12], [10.86, 4.96, 3.15], [8.6, 1.16, 3.83]], "Si": [[10.61, 11.62, 3.31], [2.04, 1.9, 3.15], [0.63, 10.85, 7.2], [10.93, 7.71, 11.64], [8.89, 9.23, 5.78], [0.02, 6.49, 4.85], [5.48, 9.87, 5.4], [2.91, 5.41, 0.82], [10.57, 11.46, 11.0], [6.92, 11.32, 10.04], [2.09, 1.42, 10.81], [3.75, 5.6, 6.1], [11.29, 2.54, 6.57], [4.06, 2.35, 9.94], [6.95, 7.73, 9.76], [9.55, 7.98, 1.79]], "Zn": [[8.6, 9.07, 8.23], [1.23, 11.4, 3.5], [2.79, 5.22, 8.36], [2.53, 9.68, 9.03], [1.77, 2.93, 8.02], [7.15, 3.41, 7.58], [8.54, 3.81, 3.51], [6.37, 1.98, 5.03], [7.51, 0.81, 7.42], [1.62, 4.17, 2.5], [6.7, 5.62, 10.83], [4.84, 0.27, 6.57], [8.58, 5.56, 7.13], [6.55, 7.76, 4.1], [8.77, 2.71, 5.76], [2.29, 9.23, 0.15], [4.18, 8.58, 3.62], [5.09, 0.39, 1.5], [7.3, 1.5, 1.79], [3.97, 2.95, 4.34], [10.66, 3.28, 10.67], [3.33, 7.67, 7.75], [6.99, 5.44, 2.59], [10.47, 7.4, 6.98], [5.86, 9.38, 11.05], [9.43, 6.87, 9.45], [8.58, 4.39, 9.59]], "Zr": [[11.15, 2.43, 3.86], [4.39, 3.02, 7.15], [4.06, 5.67, 3.35], [9.12, 6.81, 4.23], [3.73, 2.72, 0.99], [5.65, 5.95, 8.14], [1.62, 4.05, 10.63], [9.23, 5.51, 0.76], [6.42, 5.03, 5.32], [11.3, 9.33, 9.34], [0.72, 6.92, 2.25], [8.54, 1.63, 10.79], [11.73, 1.12, 9.0], [4.1, 7.35, 10.5], [1.54, 4.22, 5.29], [2.86, 9.94, 5.92], [5.56, 9.57, 8.15], [0.22, 1.48, 0.97], [6.71, 7.83, 1.35], [8.57, 9.97, 3.2], [4.05, 11.3, 10.76], [10.01, 0.07, 6.12], [4.04, 0.09, 3.85], [1.84, 1.18, 5.85], [11.54, 9.94, 1.35], [8.78, 9.35, 11.17], [11.21, 4.71, 8.25], [11.51, 9.28, 4.76]]}}, "density": {"method": "The volume that VASP's r²SCAN gave after the learned potential's quench.", "known_error": "Against 31 measured amorphous metals it was 3% high on average, and its root-mean-square error in a change was 9%.", "g_per_cm3": 6.99}, "resistivity": {"method": "Calculated by the Kubo–Greenwood formula, in r²SCAN without spin, by our plane-wave PAW DFT code, at 500 eV on a shifted 3×3×3 mesh. The formula's delta function is broadened to a half-width of 0.1 eV at 1/e of its height. The conductivity is averaged over the axes. The structure is VASP's relaxed one, with no thermal motion, so the temperature enters only by the Fermi function. Spin–orbit coupling, localisation beyond the cell, and a real sample's impurities, voids and surfaces are left out.", "known_error": "It narrowly missed our bar on 93 measured amorphous metals with under 40% of Mn, Fe and Co. It was about 10% low on average, and the root-mean-square error of the logarithm was 26% (32% among films), against 53% for one constant. By a split made afterwards, the 71 that are based on transition metals give 21% against 28%, with 83% of clearly different pairs in the right order, where our bar is 85%. All ten that measure over 300 µΩ cm came out at 0.4 to 0.7 of that. Only one of the 93 held nitrogen, and none was a boride or phosphide of an early transition metal.", "cautions": ["Some of these results are doubtful; see the notes after them."], "at_300_k_microohm_cm": 196.0, "at_other_broadenings_microohm_cm": {"0.05 eV": 192.0, "0.2 eV": 202.0, "0.4 eV": 193.0}, "notes_on_the_results": {"cautions": ["In this cell, the program found no broadening at which the conductivity is level at 300 K.", "Among the checked alloys that were calculated at 100 to 200 µΩ cm, one constant did as well as this method (22%), so a small difference from another such alloy may not be real."]}}, "density_of_states": {"method": "Our sums over the same levels, in r²SCAN without spin, by our plane-wave PAW DFT code, each broadened by exp(−x²/s²) with s = 0.15 eV, and counting both spins.", "known_error": "It wasn't checked against measurements. A measured Sommerfeld coefficient is larger than the bare one, by the electrons' coupling to vibrations and spins.", "at_the_fermi_level_per_ev_and_atom": 0.45}, "run_times": ["r²SCAN ground state and Kubo–Greenwood sums in our DFT code (103 atoms): 280 s on 16 vCPUs (AMD EPYC)."]}